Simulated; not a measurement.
{"formula": "La2PdGa2", "space_group": "C2/m", "property": "Bader charges", "method": {"name": "r²SCAN, with Bader's analysis of the density", "program": "our DFT code", "known_error": "In our tests on over 100 crystals, our DFT code's and VASP's mean charges of an element differed by 0.01 e in the median, and by about 0.3 e at most, in perchlorates, where our DFT code's match a calculation with all the electrons."}, "notes": ["Sites are numbered by element in the order of the structure's list, and are given only where an element's atoms differ by 0.05 e or more.", "A Bader charge is not an oxidation state: in a salt it's usually smaller, and in an alloy it also counts how the atoms share the space.", "Our own script averages the atoms' charges, and gives any maximum of the density on a bond between two like atoms of a non-metal or metalloid to those atoms.", "Electrons between the atoms, as in an electride, count as an atom's unless the density has a maximum there."], "values": {"mean_charges_e": {"La": 1.26, "Pd": -1.22, "Ga": -0.65}, "charges_of_unlike_sites_e": {"La1": 1.36, "La2": 1.16, "Ga1": -0.49, "Ga2": -0.81}, "mean_basin_volumes_Å3": {"La": 23.7, "Pd": 25.0, "Ga": 22.7}}, "structure": {"cell": {"a": 11.967, "b": 4.665, "c": 9.05, "beta": 111.31}, "sites": [["La", "4i", 0.1155, 0, 0.3991], ["La", "4i", 0.1452, 0, -0.002], ["Pd", "4i", 0.2199, 0, 0.7255], ["Ga", "4i", 0.4002, 0, 0.3288], ["Ga", "4i", 0.4545, 0, 0.8461]], "relaxed_in": "r²SCAN", "starting_structure": "a calculated one from the Alexandria database"}, "ground_state": {"method": "r²SCAN", "program": "our DFT code", "energy_above_hull_meV_per_atom": 19, "magnetic_order": "none"}, "run_times": {"this_property": ["Our DFT code, r²SCAN single point with Bader charges (10 atoms, 480 k-points): 21 s on 16 vCPUs (AMD EPYC)."]}}